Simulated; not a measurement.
{"formula": "Ta2C", "space_group": "Pnnm", "property": "Bader charges", "method": {"name": "r²SCAN, with Bader's analysis of the density", "program": "our DFT code", "known_error": "In our tests on over 100 crystals, our DFT code's and VASP's mean charges of an element differed by 0.01 e in the median, and by about 0.3 e at most, in perchlorates, where our DFT code's match a calculation with all the electrons."}, "notes": ["A Bader charge is not an oxidation state: in a salt it's usually smaller, and in an alloy it also counts how the atoms share the space.", "Our own script averages the atoms' charges, and gives any maximum of the density on a bond between two like atoms of a non-metal or metalloid to those atoms.", "Electrons between the atoms, as in an electride, count as an atom's unless the density has a maximum there.", "The values leave out spin–orbit coupling."], "structure": {"cell": {"a": 4.902, "b": 5.511, "c": 3.06}, "sites": [["Ta", "4g", 0.2419, 0.3449, 0], ["C", "2a", 0, 0, 0]], "relaxed_in": "r²SCAN", "starting_structure": "a calculated one from the Alexandria database"}, "values": {"mean_charges_e": {"Ta": 1.04, "C": -2.09}, "mean_basin_volumes_Å3": {"Ta": 15.0, "C": 11.3}}, "ground_state": {"method": "r²SCAN", "program": "our DFT code", "energy_above_hull_meV_per_atom": 44, "magnetic_order": "none"}, "notes_on_the_results": {"notes": ["The remaining notes are on the crystal's structure and ground state.", "The crystal lies 44 meV per atom above another structure of this formula, a measured one (COD 8101059) in space group P-3m1."]}, "run_times": {"this_property": ["Our DFT code, r²SCAN single point with Bader charges (6 atoms, 1,078 k-points): 21 s on 4 vCPUs (AMD EPYC)."]}}